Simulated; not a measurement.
{"formula": "Hg2Cr2O8·H2O", "space_group": "C2/c", "property": "spin–orbit splittings at the band edges", "method": {"name": "r²SCAN with spin–orbit coupling", "program": "dft", "known_error": "In our tests on 11 semiconductors with no atom heavier than tellurium, r²SCAN's split-off energies were typically 5% under the measured ones (in Carrier and Wei, arXiv:cond-mat/0403409), while its gaps are usually too narrow, and its spin splittings have had only one test against measurement (Sakano et al., arXiv:1205.3005)."}, "notes": ["The bands, and so the gap, were made self-consistent with spin–orbit coupling, with no atom moved.", "The crystal has an inversion, which with time reversal keeps every level twofold, so no band's spins are split.", "Coordinates of k are in the reciprocal axes of the conventional cell.", "The remaining notes are on the crystal's structure and ground state.", "The gap in r²SCAN+rVV10 is typically 20 to 30% too narrow, by our tests."], "values": {"r²SCAN_gap_without_the_coupling_eV": 2.39, "r²SCAN_gap_with_the_coupling_eV": 2.34, "valence_top_at": "near k = (0.02, 0.35, −0.02)", "conduction_bottom_at": "near k = (0.5, 0.33, −0.42)", "valence_spin_splitting_meV": 0, "valence_spin_splitting_coefficient_α_eV_Å": 0, "conduction_spin_splitting_meV": 0, "conduction_spin_splitting_coefficient_α_eV_Å": 0}, "structure": {"cell": {"a": 11.892, "b": 5.113, "c": 13.065, "beta": 108.53}, "sites": [["Hg", "8f", 0.1245, 0.2245, 0.3743], ["Cr", "8f", 0.1489, 0.3068, 0.0983], ["O", "4e", 0, 0.8538, 0.25], ["O", "8f", 0.049, 0.3617, 0.1651], ["O", "8f", 0.0857, 0.1701, 0.9847], ["O", "8f", 0.2008, 0.4001, 0.573], ["O", "8f", 0.2458, 0.3742, 0.8302], ["H", "8f", 0.0325, 0.264, 0.708]], "relaxed_in": "r²SCAN+rVV10", "starting_structure": "a measured one from the Crystallography Open Database"}, "ground_state": {"method": "r²SCAN+rVV10", "program": "dft", "energy_above_hull_meV_per_atom": 1, "magnetic_order": "none"}, "notes_on_the_results": {"notes": ["Without the coupling, neither edge is a threefold level that lies clear of the other bands, so no split-off energy is given."]}, "run_times": {"this_property": ["r²SCAN single point (30 atoms, 30 k-points): 13 s on 4 vCPUs (AMD EPYC).", "r²SCAN single point (30 atoms, 120 k-points): 19 s on 16 vCPUs (Intel Xeon).", "r²SCAN single point with band energies, 3 runs (30 atoms, 30 k-points): from 11 s (bands at 65 k-points) to 15 s (bands at 45 k-points) on 16 vCPUs (AMD EPYC), summing to 41 s.", "r²SCAN+SOC single point with band energies (30 atoms, 30 k-points, with a search for the band edges over many further k-points): 39 s on 16 vCPUs (AMD EPYC).", "Together these used 27 vCPU-minutes."]}}